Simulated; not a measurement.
{"property": "core-level binding energies and their shifts (XPS)", "surface": "hydroxylated monoclinic HfO₂(-111), with 2.3 terminal OH and 2.3 bridging OH per nm²", "species": "What this step leaves on the surface.", "step": "Co-reactant's ligand exchange, on hydroxylated monoclinic HfO₂(-111), with 2.3 terminal OH and 2.3 bridging OH per nm²: first SiH₂(NEt₂)₂ binds at O–H and loses NEt₂ as HNEt₂; and in this step H₂O replaces the grafted group's NEt₂ with OH, releasing HNEt₂", "equation": "O–SiH₂(NEt₂)* + H₂O → O–SiH₂(OH)* + HNEt₂", "notation": "A star marks what is bound to the surface. The atoms before a grafted atom count the surface's hydrogens that its ligands have taken, and it may be bonded to more. NEt₂ is diethylamido.", "molecules": ["SiH₂(NEt₂)₂, bis(diethylamino)silane (BDEAS)", "H₂O, water", "HNEt₂, diethylamine"], "structure_from": "r²SCAN+rVV10 in our DFT code relaxed it, after a search with a learned potential. In that functional the step's energy is -0.70 eV, where a negative one is downhill. That doesn't show that the step occurs, and the product may have lower forms.", "series": ["Core levels after a step on several surfaces: first SiH₂(NEt₂)₂ binds at X–H and loses NEt₂ as HNEt₂; and in this step H₂O replaces the grafted group's NEt₂ with OH, releasing HNEt₂, changing the surface", "Core levels after a step on hydroxylated monoclinic HfO₂(-111), with 2.3 terminal OH and 2.3 bridging OH per nm²: first SiH₂L₂ binds at O–H and loses L as HL; and in this step H₂O replaces the grafted group's L with OH, releasing HL, changing the ligand L"], "slab": "The slab was cut from the bulk crystal, with 3 trilayers, of which the lowest is held. Water was split on it, at places that were sought with the learned potential PET-MAD and ranked in r²SCAN+rVV10. Its back has the same ending, which is held too. Here its cell has 79 O, 36 Hf, 14 H and Si in all, on 1.31 nm², which makes 0.76 of the added species per nm². A terminal OH can lean over to bridge two Hf at almost no change of energy, so an adsorbate can move it. On the like face of ZrO₂ every OH is bridging.", "definition": "A binding energy is the energy that takes one electron out of that atom's core shell, with the other electrons relaxed and the nuclei held, as in the main line of an X-ray photoelectron spectrum (XPS). It counts from the clean face's vacuum level, with the substrate's own lines held where they are on the clean face, as spectra are aligned in practice. A measured spectrum counts from the sample's Fermi level, and so lies several eV lower, so it's the distances between the lines here, the substrate's included, that compare with one. A shift is this line less the other, so that a positive one is a higher binding energy. Its initial-state part is the change in the depth of the shell's Kohn–Sham level without a hole, and its final-state part is the rest, which is negative where the hole is better screened. Satellites, multiplets and vibrations are left out.", "method": "Plane-wave PAW DFT in VASP 6.6.1, in r²SCAN, HSE06 and PBEsol, all on that one structure, with a cutoff of 450 eV, real-space projectors, Gaussian smearing of 0.05 eV, the Γ point, and the Coulomb kernel cut off across the vacuum. The PAW files are O, Hf_sv_GW, H and Si_GW. Each energy is the difference of two self-consistent total energies, with and without the hole (ΔSCF). The hole is spherical and has no spin, and the rest of the core is frozen. The runs have no spin. The electron leaves the slab. Our own classical correction turns the thin slab, with a hole in every cell, into a thick solid with one hole. It treats the hole as a charge in a layered dielectric (after Komsa and Pasquarello, Phys. Rev. Lett. 110, 095505, 2013), whose permittivity is the slab's own answer to a field in r²SCAN. With a hole the bands' fillings are held, with few or no empty bands, so VASP's warnings of too few bands and of their order are expected. The energy is minimised until a step gains under 3 meV, or for at most 16 steps (twice, if those still gain over 30), in PBEsol from the ground state's orbitals, and then in each other functional from the last one's. That aims at the state which grows out of the ground state, though where the hole pulls an empty level down, electrons can drift into it. Charges are Bader's, from critic2, and count the hole's own. They're only a rough guide to a shift, since a hole makes its atom's basin swell, and the border between two atoms of one element moves easily. So a species' gain of Bader electrons overstates what the hole draws from the slab, most of all where its atom is bonded to the surface. A bond here is a distance within about 0.4 Å of the sum of two covalent radii. For H that is 0.3 Å, so a line's fragment may be named without an H that bridges to the surface.", "scale": "The calculation gives only differences, so each functional is made to match one measured line of each element, which no shift depends on: Si 2p3/2 at 107.1 eV in SiH4 gas (our estimate from the 107.3 eV that Ozaki et al., 2016 give for Si 2p, which we take for the doublet's centre); O 1s at 539.9 eV in H2O gas (as given by Ozaki et al., 2016); Hf 4f7/2 at 14.2 eV from the Fermi level in hafnium (as given by the X-Ray Data Booklet), with HSE06 made to match r²SCAN on HfCl4 gas instead. ", "known_errors": "Our lab check was on OH, water and small molecules on oxides, half of them on TiO₂. r²SCAN missed 14 measured shifts between two lines of one element in one sample by 0.30 eV on average, or 11% of their mean size (HSE06 by 0.31 eV and PBEsol by 0.29 eV), and by 1.1 at most, and had the right sign in 14 of the 14 of 0.2 eV or more. It missed 4 distances between lines of unlike elements by 0.34 eV on average, or 0.16% (HSE06 by 0.26 eV and PBEsol by 0.53 eV), and by 0.5 at most. That met our own marks. It had no case like this one, with such a species on this sort of substrate, so these values' errors may be larger. A transition metal's own line in a compound is less sure: r²SCAN missed 6 measured shifts of Ti, Cr, Fe and Co between gases by 0.45 eV on average, or 18% (HSE06 by 0.30 eV). The scale of Hf is set in a metallic crystal, and carries over to other materials less well. On such scales r²SCAN's binding energies of gases were off from measurements by -0.1 to +0.1 eV for Sn, -1.2 to -0.3 eV for Ti, -1.1 to -0.3 eV for Cr, +0.3 to +0.4 eV for Fe and +0.2 to +0.9 eV for Co (at most 0.3%), and no other element was tested. A distance between such a line and another element's has that error too, and shifts between like compounds should be surer. On the molecules by which we chose the PAW files, r²SCAN's shifts differed on average from those of all-electron PySCF, whose whole core relaxes, by 0.18 eV for Si (7%; 6 molecules; 0.11 eV in the final-state part alone), 0.03 eV for O (2%; 8 molecules; 0.05 eV in the final-state part alone) and 0.04 eV for Hf (2%; 3 molecules; 0.25 eV in the final-state part alone). In tests on a few insulators and semiconductors, a line moved by 0.03 eV on average and 0.16 at most with the holes twice as far apart, at the same coverage (21 holes, in PBEsol); by 0.03 eV on average and 0.10 at most with a thicker slab (9 holes, in PBEsol); by 0.01 eV on average and 0.08 at most with a finer k-mesh (15 holes, in PBEsol); by 0.03 eV on average and 0.13 at most with a cutoff of 600 eV and exact projectors (9 holes, in r²SCAN). Between our thin slabs of one compound, the distance of the substrate's own lines from each other varies by up to about 0.4 eV (0.7 in SrTiO₃). No shift of a surface species from a free molecule was checked against measurements, and such a one also has the error of the face's vacuum level. The lines are for this coverage, and include the field of the species in the other cells. In three PBEsol tests outside metals, a quarter of the coverage moved a line by 0.14 to 0.37 eV, or 14 to 27% of the species' change to the vacuum level. A line also depends on its structure: bonds 0.02 Å shorter moved one molecule's Hf 4f by 0.22 eV.", "substrate": {"about": "Its own lines are of a hole on one atom near the clean slab's middle, which is only 5 Å under its outermost atoms, moved by their initial-state shifts to the mean of that element's atoms there.", "binding_energy_eV": {"Hf 4f7/2": {"r²SCAN": 21.33, "HSE06": 21.31, "PBEsol": 20.97}, "O 1s": {"r²SCAN": 535.2, "HSE06": 535.2, "PBEsol": 535.35}}, "standard_deviation_of_those_atoms'_levels_in_r²SCAN_eV": {"Hf": 0.05, "O": 0.21}, "electronic_permittivity_in_the_slab's_middle_in_r²SCAN": 4.5, "change_of_the_vacuum_level_from_the_clean_face's_in_r²SCAN_eV": -0.02}, "lines": [{"line": "Si 2p3/2", "atom": "Si1", "which_is": "Si in H3OSi, bonded to 2 H and O, and to 2 O of the surface", "atoms_like_it_with_itself": 1, "bond_lengths_ang": {"H": [1.49, 1.65], "O": [1.75], "surface O": [1.64, 1.76]}, "height_over_the_clean_face's_outermost_heavy_atom_ang": 0.3, "binding_energy_eV": {"r²SCAN": 106.65, "HSE06": 106.72, "PBEsol": 106.5}, "shifts": [{"from": "free SiH2(NEt2)2's Si bonded to 2 H and 2 N", "eV": {"r²SCAN": 0.53, "HSE06": 0.56, "PBEsol": 0.43}, "initial-state_part_in_r²SCAN_eV": 1.55, "final-state_part_in_r²SCAN_eV": -1.02}], "in_r²SCAN": {"bader_charge_without_and_with_the_hole_e": [3.01, 2.7], "species'_gain_of_bader_electrons_with_the_hole": 0.49, "correction_for_the_hole's_images_already_included_eV": 2.5}}, {"line": "O 1s", "atom": "O2", "which_is": "O in H3OSi, bonded to H and Si, and to Hf of the surface", "atoms_like_it_with_itself": 1, "bond_lengths_ang": {"H": [0.96], "Si": [1.75], "surface Hf": [2.23]}, "height_over_the_clean_face's_outermost_heavy_atom_ang": 0.3, "binding_energy_eV": {"r²SCAN": 537.78, "HSE06": 537.75, "PBEsol": 537.76}, "shifts": [{"from": "the substrate's own line", "eV": {"r²SCAN": 2.57, "HSE06": 2.55, "PBEsol": 2.41}, "initial-state_part_in_r²SCAN_eV": 1.06, "final-state_part_in_r²SCAN_eV": 1.51}, {"from": "free H2O's O bonded to 2 H", "eV": {"r²SCAN": -2.12, "HSE06": -2.15, "PBEsol": -2.14}, "initial-state_part_in_r²SCAN_eV": 0.7, "final-state_part_in_r²SCAN_eV": -2.82}], "in_r²SCAN": {"bader_charge_without_and_with_the_hole_e": [-1.42, -0.88], "species'_gain_of_bader_electrons_with_the_hole": 0.22, "correction_for_the_hole's_images_already_included_eV": 2.52}}, {"line": "Hf 4f7/2", "atom": "Hf3", "which_is": "surface Hf bonded to 6 O, and to O of the species", "atoms_like_it_with_itself": 1, "bond_lengths_ang": {"O": [2.04, 2.07, 2.11, 2.13, 2.21, 2.26], "species O": [2.23]}, "height_over_the_clean_face's_outermost_heavy_atom_ang": -1.8, "binding_energy_eV": {"r²SCAN": 21.48, "HSE06": 21.46, "PBEsol": 21.12}, "shifts": [{"from": "the substrate's own line", "eV": {"r²SCAN": 0.15, "HSE06": 0.15, "PBEsol": 0.14}, "initial-state_part_in_r²SCAN_eV": 0.02, "final-state_part_in_r²SCAN_eV": 0.13}], "in_r²SCAN": {"bader_charge_without_and_with_the_hole_e": [2.67, 2.82], "correction_for_the_hole's_images_already_included_eV": 2.26}}, {"line": "O 1s", "atom": "O4", "which_is": "surface O bonded to 3 Hf, and to Si of the species", "atoms_like_it_with_itself": 1, "bond_lengths_ang": {"Hf": [2.21, 2.21, 2.34], "species Si": [1.76]}, "height_over_the_clean_face's_outermost_heavy_atom_ang": -1.4, "binding_energy_eV": {"r²SCAN": 535.69, "HSE06": 535.7, "PBEsol": 535.81}, "shifts": [{"from": "the substrate's own line", "eV": {"r²SCAN": 0.48, "HSE06": 0.5, "PBEsol": 0.46}, "initial-state_part_in_r²SCAN_eV": 0.02, "final-state_part_in_r²SCAN_eV": 0.46}], "in_r²SCAN": {"bader_charge_without_and_with_the_hole_e": [-1.48, -0.89], "correction_for_the_hole's_images_already_included_eV": 2.34}}, {"line": "Hf 4f7/2", "atom": "Hf5", "which_is": "surface Hf bonded to 6 O and H", "atoms_like_it_with_itself": 1, "bond_lengths_ang": {"O": [2.01, 2.06, 2.14, 2.15, 2.19, 2.21], "H": [2.04]}, "height_over_the_clean_face's_outermost_heavy_atom_ang": -1.6, "binding_energy_eV": {"r²SCAN": 21.35, "HSE06": 21.34, "PBEsol": 20.99}, "shifts": [{"from": "the substrate's own line", "eV": {"r²SCAN": 0.03, "HSE06": 0.03, "PBEsol": 0.02}, "initial-state_part_in_r²SCAN_eV": -0.06, "final-state_part_in_r²SCAN_eV": 0.09}], "in_r²SCAN": {"bader_charge_without_and_with_the_hole_e": [2.61, 2.73], "correction_for_the_hole's_images_already_included_eV": 2.3}}, {"line": "O 1s", "atom": "O6", "which_is": "surface O bonded to Hf, and to Si of the species", "atoms_like_it_with_itself": 1, "bond_lengths_ang": {"Hf": [2.02], "species Si": [1.64]}, "hydrogen_bonds": ["accepted from O, 2.25 Å from the H"], "height_over_the_clean_face's_outermost_heavy_atom_ang": 0.0, "binding_energy_eV": {"r²SCAN": 535.3, "HSE06": 535.28, "PBEsol": 535.41}, "shifts": [{"from": "the substrate's own line", "eV": {"r²SCAN": 0.1, "HSE06": 0.09, "PBEsol": 0.06}, "initial-state_part_in_r²SCAN_eV": -0.55, "final-state_part_in_r²SCAN_eV": 0.65}], "in_r²SCAN": {"bader_charge_without_and_with_the_hole_e": [-1.46, -0.84], "correction_for_the_hole's_images_already_included_eV": 2.44}}], "agreement_of_the_functionals": {"shifts_whose_sign_they_agree_on": 5, "shifts_whose_sign_they_disagree_on": 0, "other_shifts_within_0.1_eV_of_zero_in_one_or_more": 2, "their_mean_span": "0.06 eV, or 7% of the shifts' mean size"}, "clean_face's_top_atoms'_binding_energies_in_r²SCAN_eV": ["O bonded to H and Hf, 0.0 Å deep: 535.96", "Hf bonded to 7 O, 1.9 Å deep: 21.28", "Hf bonded to 7 O, 2.2 Å deep: 21.59", "O bonded to H and 2 Hf, 0.6 Å deep: 536.22", "O bonded to 3 Hf, 1.3 Å deep: 534.75", "O bonded to 3 Hf, 1.2 Å deep: 535.15", "Hf bonded to 6 O, 1.9 Å deep: 21.52", "O bonded to 4 Hf, 2.8 Å deep: 535.51", "O bonded to 3 Hf, 2.0 Å deep: 534.75", "O bonded to 3 Hf, 1.7 Å deep: 535.11", "O bonded to 3 Hf, 3.2 Å deep: 535.19"], "structure": {"about": "In Å, with z along the outward normal. The atoms with lines are numbered, and the rest of the species and the slab's nearest atoms follow.", "cell_ang": [[11.87, 0.0, 0.0], [-4.945, 11.033, 0.0], [0.0, 0.0, 23.0]], "atoms": ["Si1 0.00 0.00 0.00", "O2 0.61 -1.64 -0.02", "Hf3 0.80 -2.18 -2.17", "O4 0.44 -0.05 -1.70", "Hf5 1.29 1.97 -1.96", "O6 -1.61 0.02 -0.32", "H 0.49 1.57 -0.12", "H 0.21 0.14 1.47", "H 0.59 -2.16 0.79", "O 2.55 3.51 -2.32", "Hf -1.78 0.36 -2.31", "O 0.82 -2.33 -4.21", "O 2.26 0.94 -3.47", "O 1.89 -3.93 -2.30", "O 2.80 -1.54 -2.10", "O -0.47 -3.75 -1.51", "O -0.51 1.93 -3.11", "O 3.01 1.12 -0.98", "O 0.21 3.82 -1.53", "H -2.76 -1.91 -0.50", "O -1.27 -1.63 -2.92", "H 3.52 1.84 -0.54", "O -3.72 -0.20 -2.22", "O -2.84 2.19 -2.13", "O -3.29 -2.59 -0.95", "Hf 3.88 -3.36 -2.27", "Hf 3.99 0.07 -2.57", "Hf 1.44 5.33 -2.28", "Hf 0.62 -5.54 -2.03", "Hf -2.24 -3.62 -2.57", "Hf -0.94 -1.51 -5.05", "Hf -1.58 3.77 -2.57", "O 1.16 2.48 -5.45"]}, "run_times": ["the ground state of a slab in VASP, in PBEsol and then r²SCAN and then HSE06, with its answer to a field (130 atoms): 3,217 s on 16 vCPUs (AMD EPYC).", "a core hole of a slab in VASP, in PBEsol and then r²SCAN and then HSE06, 6 runs (130 atoms): 2,042 to 2,622 s each on 16 vCPUs (AMD EPYC, Intel Xeon)."]}